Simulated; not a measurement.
{"material": "amorphous C₇₂H₂₈ at 2.498 g/cm³", "family": "covalent amorphous films", "design": {"base": "C", "second": "H", "second_percent": 28, "third": null, "third_percent": 0, "fourth": null, "fourth_percent": 0, "packing": 88}, "nominal_atomic_percent": {"C": 72.0, "H": 28.0}, "method": "Learned potentials (NEPs) cooled 6 melts of about 122 atoms (starting temperature 4000 K) at 8.8 to 35 K/ps, at the design's density. Of several coolings of each, the amorphous one of lowest energy was annealed by the learned potential PET-MAD. The amorphous ones were 5 from NEP89. r²SCAN+rVV10 then relaxed each glass's atoms at 0 K. Springs hindered gas molecules from forming while it was hot, and where there is Si they also hinder any O from bonding to C or H. The density is an input. So fast a quench leaves far more dangling bonds than a real film has, and the composition may really crystallise or unmix. VASP then calculated the cells in r²SCAN+rVV10 at one k-point, without spin. A cell counts as relaxed if no force is over 0.15 eV/Å. A learned potential proposes how the ions follow a strain or a field, and directions in which it slides are pinned. That can leave one cell's modulus a fifth too high. The moduli are Voigt's averages, an upper bound. Neighbours are counted within 0.4 Å of the sum of their covalent radii but not across four-membered rings, and their means are over the atoms other than hydrogen. The mean bond length averages each kind of bond's median, and leaves out bonds to hydrogen. The formation energy is from the elements' crystals and molecules, whose runs had their own cutoff and k-meshes, with no correction. The electrons' responses are plain r²SCAN's. The spectrum is of independent electrons on a finer mesh, with the empty bands raised by HSE06's shift. The index is at 633 nm, from ε∞ in a finite field, with that spectrum's dispersion. A defect's absorption can pull a cell's index below √ε∞.", "check_against_measurements": {"summary": "Against measurements on deposited films, at their measured densities, this method's mean error, and its root-mean-square error in a change, were: Young's modulus 15% high and 31% (9 cases, and 4 with no value); index 31% high and 76% (10 cases, and 7 with no value); dielectric constant κ 4% low and 23% (13 cases, and 1 with no value). Over amorphous materials of all sorts, they were 1% high and 2% for 50 bond lengths, and 1% high and 13% for 53 coordination numbers. The index did no better than predicting no change. No formation energy or thermal conductivity was compared.", "properties": {"Young's modulus": {"bar": "missed, with an error in a change of 31%, against a bar of 22% and 143% for predicting no change", "least_change_taken_as_resolved": "37%"}, "dielectric constant κ": {"bar": "missed, with an error in a change of 23%, against a bar of 15% and 40% for predicting no change", "least_change_taken_as_resolved": "27%"}, "mean bond length": {"bar": "missed, with an error in a change of 2.7% among films, against a bar of 2% and 22% for predicting no change", "least_change_taken_as_resolved": "4%"}, "mean coordination number": {"bar": "missed, with an error in a change of 13% (15% among films), against a bar of 10% and 69% for predicting no change", "least_change_taken_as_resolved": "17%"}}, "failed": {"refractive index": "an error in a change of 76%, against a bar of 3.5% and 18% for predicting no change"}}, "caution": "Some of these results are doubtful; see the notes after them.", "density_g_per_cm3": {"mean": 2.498, "standard_error": 0.0, "cells": 5}, "youngs_modulus_gpa": {"mean": 380.381, "standard_error": 12.207, "cells": 4}, "mean_coordination": {"mean": 3.511, "standard_error": 0.034, "cells": 5}, "mean_bond_length_angstrom": {"mean": 1.491, "standard_error": 0.005, "cells": 5}, "formation_energy_ev_per_atom": {"mean": 0.328, "standard_error": 0.013, "cells": 5}, "pressure_gpa": {"mean": 15.869, "standard_error": 0.843, "cells": 5}, "reuss_lower_bound_on_youngs_modulus_gpa": 330.917, "neighbours": {"C": {"C": {"number": 3.123, "median_distance_angstrom": 1.491}, "H": {"number": 0.388, "median_distance_angstrom": 1.083}}, "H": {"C": {"number": 1.0, "median_distance_angstrom": 1.083}}}, "notes_on_the_results": {"remarks": ["1 of the 6 melts ended with crystallites or stacked layers, and is left out.", "Cell 1 gave no response to a field. Its gap in r²SCAN is under 0.25 eV, which is too narrow for a finite field.", "Cell 2 gave no response to a field. The electrons didn't reach self-consistency.", "Cell 3 gave no response to a field. The electrons didn't reach self-consistency.", "Cell 5 gave no elastic constants. The learned potential, which proposes the ions' moves, kept sliding into other minima.", "HSE06's highest filled and lowest empty levels at Γ, which may be a defect's, lie 0.32, 0.54, 0.96 eV apart in the cells. It puts the six levels on each side of the gap 0.63 eV further apart, on average, than r²SCAN does."]}, "run_times": ["melt and quenches on learned NEPs in LAMMPS, and an anneal on PET-MAD-S 1.6, 6 runs (121 to 122 atoms): 4,918 to 9,835 s each on 4 vCPUs (AMD EPYC, Intel Xeon).", "r²SCAN+rVV10 relaxation in VASP, 5 runs (121 to 122 atoms): 278 to 601 s each on 16 vCPUs (AMD EPYC, Intel Xeon).", "a step, with no result, 3 runs: 59 to 3,727 s each on 16 vCPUs (AMD EPYC, Intel Xeon).", "r²SCAN+rVV10 elastic constants in VASP, 4 runs (121 to 122 atoms): 488 to 860 s each on 16 vCPUs (AMD EPYC, Intel Xeon).", "HSE06 levels in VASP, 3 runs (121 to 122 atoms): 72 to 99 s each on 16 vCPUs (AMD EPYC, Intel Xeon).", "r²SCAN optical spectrum in VASP, 3 runs (121 to 122 atoms): 285 to 387 s each on 16 vCPUs (AMD EPYC, Intel Xeon).", "r²SCAN+rVV10 elastic constants in VASP, with no result: 375 s on 16 vCPUs (AMD EPYC)."]}